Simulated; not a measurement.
{"formula": "Ba2PdAu3Zn4", "space_group": "P-4m2", "property": "electric field gradients and quadrupole couplings", "method": {"name": "r²SCAN", "program": "our DFT code", "known_error": "These runs use's own PAW data, which differ from the ground state's."}, "notes": ["The gradients are for atoms at rest. Vzz is the tensor's principal value of largest size. A coupling is the size of eQVzz/h, for the isotope's tabulated quadrupole moment Q (Stone, IAEA, INDC(NDS)-0833, 2021). A site's number counts its element's sites in the structure's order.", "Spin–orbit coupling is left out, which can move the gradients at and beside Au. In our tests it moved some heavy elements' by next to nothing, and Bi's in Bi₂Se₃ by over half.", "At Ba, Pd, Zn1, Zn2 and Zn3, a coarser mesh of k-points may change the gradient by up to a quarter, or by 0.04 × 10²¹ V/m² where it is small."], "structure": {"cell": {"a": 4.662, "c": 10.222}, "sites": [["Ba", "2g", 0, 0.5, 0.2436], ["Pd", "1a", 0, 0, 0], ["Au", "1b", 0.5, 0.5, 0], ["Au", "2g", 0, 0.5, 0.6237], ["Zn", "1c", 0.5, 0.5, 0.5], ["Zn", "1d", 0, 0, 0.5], ["Zn", "2g", 0, 0.5, 0.8849]], "relaxed_in": "r²SCAN", "starting_structure": "a calculated one from the Alexandria database"}, "values": {"sites": {"Ba": {"Vzz_1e21_V_per_m2": -1.88, "asymmetry": 0.26, "isotope": "137Ba", "quadrupole_coupling_size_MHz": 10.7, "highest_NQR_line_MHz": 5.43}, "Pd": {"Vzz_1e21_V_per_m2": 7.2, "asymmetry": 0.0, "isotope": "105Pd", "quadrupole_coupling_size_MHz": 115, "highest_NQR_line_MHz": 34.5}, "Au1": {"Vzz_1e21_V_per_m2": 26.0, "asymmetry": 0.0, "Vzz_axis": "along c", "isotope": "197Au", "quadrupole_coupling_size_MHz": 344, "highest_NQR_line_MHz": 172}, "Au2": {"Vzz_1e21_V_per_m2": -9.15, "asymmetry": 0.16, "Vzz_axis": "along c (towards a neighbouring Zn)", "isotope": "197Au", "quadrupole_coupling_size_MHz": 121, "highest_NQR_line_MHz": 60.8}, "Zn1": {"Vzz_1e21_V_per_m2": 3.53, "asymmetry": 0.0, "isotope": "67Zn", "quadrupole_coupling_size_MHz": 10.4, "highest_NQR_line_MHz": 3.12}, "Zn2": {"Vzz_1e21_V_per_m2": 3.95, "asymmetry": 0.0, "isotope": "67Zn", "quadrupole_coupling_size_MHz": 11.7, "highest_NQR_line_MHz": 3.5}, "Zn3": {"Vzz_1e21_V_per_m2": -1.56, "asymmetry": 0.29, "isotope": "67Zn", "quadrupole_coupling_size_MHz": 4.61, "highest_NQR_line_MHz": 1.36}}}, "ground_state": {"method": "r²SCAN", "program": "our DFT code", "energy_above_hull_meV_per_atom": 33, "magnetic_order": "none"}, "notes_on_the_results": {"notes": ["By Löwdin's projections in our DFT code, Au1's d orbitals hold 9.75 electrons, and dxy + dx²−y² − (dxz + dyz)/2 − dz² is −0.01, with z along the axis of Vzz; Au2's d orbitals hold 9.76 electrons, and dxy + dx²−y² − (dxz + dyz)/2 − dz² is −0.01, with z along the axis of Vzz. These counts move charge from anions to cations, so they compare only between sites with like neighbours, and to about 0.03 electron. A positive imbalance makes Vzz more positive, but uneven p orbitals, which aren't counted, often outweigh it.", "The gradient at Pd is what is left of large parts that cancel. In our repeats of gradients over 0.3 × 10²¹ V/m² that passed our other checks, our DFT code's and VASP's sizes differed by over a quarter at 3 of 36 sites of Pd.", "The gradient at Au1 and Au2 is less sure than the known error says. Those of linear gold(I) were 11 to 38% too small, and those of square-planar gold(III) up to 1.9 mm/s off, most of all where the measured one is near zero."]}, "run_times": {"this_property": ["Our DFT code, r²SCAN single point with electric field gradients (10 atoms, 1,800 k-points): 1.8 min on 4 vCPUs (Intel Xeon).", "Our DFT code, r²SCAN single point with electric field gradients on a coarser k-mesh as a check (10 atoms, 800 k-points): 80 s on 4 vCPUs (Intel Xeon).", "Our DFT code, r²SCAN single point (10 atoms, 384 k-points): 35 s on 4 vCPUs (AMD EPYC).", "Together these used 15 vCPU-minutes."]}}